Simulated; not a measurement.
{"formula": "YCoNiP2", "space_group": "I-4m2", "property": "magnetocrystalline anisotropy and orbital moments", "method": {"name": "r²SCAN with spin–orbit coupling, in the projected form, by second variation, summed by tetrahedra", "program": "dft", "known_error": "On 20 ferromagnetic metals in our tests, given their measured structures and orders, it had the measured easy direction for 16 and the anisotropy constant within a factor of two for 10, but another order can reverse its sign. r²SCAN has no unique form for spins that can tilt. On 60 random magnets with small cells, in the DFT code but with smearing, older PAW data and coarser k-meshes, the spin–orbit part in its multicollinear form, which we trust less, differed from the projected form's by a median of 21%, and had the other sign for 6. In the projected form, second variation came within 10% of self-consistent runs for 56 of the 58 of those that had both."}, "notes": ["The anisotropy is for 0 K, and includes the dipolar energy. We haven't tested the orbital moments against measurements.", "The remaining notes are on the crystal's structure and ground state.", "r²SCAN puts the magnetic metals Cr, Fe and Co too low in energy beside many of their compounds, so one that has been made can seem unstable, most of all where that element is among its competing phases.", "r²SCAN can give a metal moments that are too large, or that the real one lacks, and can choose the wrong order."], "structure": {"cell": {"a": 3.824, "c": 9.478}, "sites": [["Y", "2a", 0, 0, 0], ["Co", "2c", 0, 0.5, 0.25], ["Ni", "2d", 0, 0.5, 0.75], ["P", "4e", 0, 0, 0.3766]], "relaxed_in": "r²SCAN", "starting_structure": "a calculated one from the Open Quantum Materials Database"}, "values": {"anisotropy_constant_MJ_per_m3": -0.0034, "anisotropy_energy_meV_per_magnetic_atom": -0.0015, "easy_plane_at_right_angles_to": "c", "direction_is_clear_of_the_k_point_error": false, "orbital_moments_μB": {"spins along c": {"Co": 0.051, "Ni": 0.019}, "spins along a": {"Co": 0.045, "Ni": 0.01}}}, "ground_state": {"method": "r²SCAN", "program": "dft", "energy_above_hull_meV_per_atom": 27, "magnetic_order": "antiferromagnetic"}, "notes_on_the_results": {"notes": ["In the calculated order, spins are parallel out to 5.41 Å, and opposed in all of the Co–Co pairs at 5.46 Å and in none at 7.65 Å. The real crystal's pattern can be another.", "Spin–orbit coupling is added to the collinear state by second variation. In r²SCAN the spin moments within atomic spheres are Co ±1.08, Ni ±0.32, P ±0.04 μB. The magnetic atoms are taken to be those of Co.", "The spins come out lying in the plane at right angles to c. Along c they cost 0.0015 meV per magnetic atom more, so K = −0.003 MJ/m³, to within about 0.059 from the k-points and how they are summed. K is too near its error, so which direction is easier isn't settled.", "In meV per magnetic atom, the energy along a less that along c is made of +0.041 from spin–orbit coupling in second variation with smearing, −0.028 from removing the smearing and −0.014 from the dipolar fields between the atoms (without a sample's shape). Half the change in each element's spin–orbit energy is Y +0.000, Co −0.013, Ni +0.062, P −0.007. That splits what two elements cause together equally between them, and would add up to the first part if second order were exact. The shares leave out what removing the smearing adds, so they are at best a rough guide to which element causes the anisotropy.", "Orbital moments are means over a site's atoms, projected on orthogonalised (Löwdin) atomic orbitals, in second variation, and positive where parallel to the atom's spin.", "The dipolar part is summed over the spin density of the run without spin–orbit coupling. It leaves out each atom's field on itself, taking an atom to be all the points that lie nearest to it. With touching spheres as the atoms, it would be −0.0149 meV per magnetic atom, in place of −0.0144.", "In its projected form, r²SCAN sees the spin density only along the direction that is being tested, so a tilt of the spins away from that direction has no exchange field.", "The finest k-mesh has 2,304 points. The directions' energies are summed on it by tetrahedra, which have no smearing but converge more slowly with the k-mesh. The density, the spin and orbital moments and the elements' shares have a Gaussian smearing of 0.1 eV. The PAW data and the cutoff, of 561 eV, are the defaults of the DFT code."]}, "run_times": {"this_property": ["r²SCAN single point (10 atoms, 288 k-points, spin-polarised): 62 s on 4 vCPUs (Intel Xeon).", "NumPy and SciPy, dipolar sum over the spin density: 10 s on 4 vCPUs (Intel Xeon).", "r²SCAN single point with force-theorem magnetic anisotropy, continued from the converged state (10 atoms, 288 k-points, 2,304-point k-mesh for the non-self-consistent bands, spin-polarised): 7.1 min on 4 vCPUs (Intel Xeon).", "Together these used 33 vCPU-minutes."]}}